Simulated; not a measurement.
{"film": "amorphous In–Ga–Zn oxide (In:Ga:Zn = 3:2:1)", "defect": "an oxygen vacancy", "method": "Plane-wave PAW DFT in VASP 6.6.1, with the potentials In_d, Ga_d_GW, Zn, O and H, at 450 eV, in a periodic amorphous cell of about 72 metal atoms, made self-consistent at the one k-point (¼, ¼, ¼). Each run begins with a rough one in PBEsol, which in a charged cell gives a BRMIX warning, as it starts from neutral atoms. Every run is a single point at a structure that r²SCAN relaxed in our DFT code, in a cell that a learned potential had quenched. A defect's structure is a minimum from a search about one site. It needn't be the lowest there, nor its charge the stable one. The cell has one defect for about 100 O, and a uniform background cancels any charge. Its O are matched to the perfect film's by the least movement, which also names any vacant site, and a distance from the defect is from the nearest of that site and its H. r²SCAN and LAK are meta-GGAs, and HSE06 is a screened hybrid. A quadrupole coupling, as NMR sees it, is C_Q = eQV_zz/h, where V_zz is the largest principal value in size of the electric field gradient at the nucleus, with the atoms at rest and no spin. η is that tensor's asymmetry, from 0 to 1, and near 1 the sign of C_Q means little. Q is 2.85783 for ²H, −25.58 for ¹⁷O, 772 for ¹¹⁵In, 107 for ⁷¹Ga and 122 for ⁶⁷Zn, in mb (Pyykkö, Mol. Phys. 116, 1328, 2018), the last good to 8%. The cores are frozen, so their polarisation is left out. The atoms described are any H, any hydroxyl's O, the nearest metal to any H on metal and, where electrons are trapped, the nearby metal or pair of metals whose spheres gain most s electrons in r²SCAN. Beside an H, those must also match the metals that hold the electrons in our DFT code. If that leaves no O or no metal, the most changed one is added, which is that within 4 Å whose 1s level the defect moves most, up or down. In, Ga and Zn count as bonded to O within 2.65, 2.35 and 2.5 Å, and to H within 2.45, 2.2 and 2.25, and H to O within 1.3.", "film's_making": "The film is modelled by 8 cubic, periodic and stoichiometric cells of 174 atoms, with no surface and no hydrogen of their own. A learned potential cooled each from a melt, at 10 K/ps from 1,900 to 700 K, at no pressure. r²SCAN relaxed the cells to zero pressure, though a cube keeps a shear stress of about 1 GPa, and aged them: it put a vacancy (neutral, and +2) or a proton at each O, or a hydride beside each metal atom, relaxed, undid that and relaxed again, and kept any form that was over 0.04 eV lower with no O–O or metal–metal bond. A wider search can still find lower ones. A sputtered or ALD film isn't made so, and its structure may differ.", "known_errors": "Against PySCF's r²SCAN with all electrons in 11 small molecules, the gradients at In, Ga and Zn were on average 10 to 12% too small with the usual potentials, and 2 to 4% with semicore ones, which free the next s and p shells. With either they were about 4% too small at O, and 3% too large at H. In four cells of amorphous InGaZnO₄, semicore potentials raised In's by 10%, Ga's by 9% and Zn's by 4%. No value here is corrected for that. In five defects' cells with the usual potentials, a cutoff of 600 eV or four k-points moved an element's in r²SCAN by under 1% on average. No larger cell was tried, and no second code has repeated a film.", "lab_check": "Against seven measured couplings of Zn, Ga and O in crystalline oxides and hydroxides, r²SCAN's median miss was 20%, which misses our bar of 15%, LAK's 20% and HSE06's 18%. r²SCAN's were 20 to 26% too small at three Ga, 43% at the one Zn, and up to 17% too large at three O. With semicore potentials, which we tried afterwards, its median miss was 18%. We found none at In or H, or in a film.", "series": "Quadrupole couplings: oxygen vacancies in amorphous In–Ga–Zn oxide (In:Ga:Zn = 3:2:1)", "cell": {"name": "cell 4, site 167", "atoms_with_no_defect": "In36 Ga24 Zn12 O102", "side_Å": 13.03, "film's_density_g/cm³": 6.15}, "charge": "0", "metals_about_the_vacant_site_in_the_perfect_film": "In2GaZn", "atoms_within_4_Å_of_the_defect_or_described_below,_by_their_numbers_in_this_cell,_xyz_in_Å": "the vacant site: 0.00 0.00 0.00; Ga 43: -0.40 1.14 0.95; In 10: -1.98 -0.25 -0.71; O 94: 0.96 2.20 -0.03; In 21: 1.90 0.80 -1.52; O 163: -0.15 0.56 2.71; O 156: -1.27 -2.26 1.04; Zn 63: -0.02 -2.92 -0.31; O 112: -1.46 1.21 -2.27; O 159: 1.04 -0.65 -2.70; O 105: -1.42 -2.02 -1.73; Zn 60: -0.41 -1.55 2.59; O 165: -1.40 2.75 1.13; O 121: 1.86 -2.73 0.26; O 160: -3.25 0.50 1.07; O 138: 3.50 0.43 -0.37; Zn 69: -0.11 0.87 -3.62; O 154: 2.56 1.48 2.28; O 129: 1.45 -1.73 3.05; In 17: -0.40 3.77 -0.67", "about_this_form": ["In r²SCAN this form's highest filled level lies 0.3 to 0.7 eV under the conduction edge. "], "nuclei": [{"nucleus": "¹⁷O of atom 154", "is": "the most changed O within 4 Å", "neighbours_(and_how_many_O_each_metal_has)": "Ga at 1.81 Å (4 O), In at 2.07 Å (5 O), In at 2.13 Å (6 O)", "from_the_defect_Å": 3.73, "in_the_perfect_film": "Ga at 1.85 Å (4 O), In at 2.21 Å (6 O), In at 2.21 Å (6 O), Ga at 2.22 Å (5 O)", "moved_from_there_Å": 0.46, "in_the_perfect_film_in_r²SCAN": {"C_Q_MHz": 2.52, "η": 0.45}, "C_Q_MHz": {"r²SCAN": 5.37, "LAK": 4.96, "HSE06": 5.65}, "η": {"r²SCAN": 0.42, "LAK": 0.41, "HSE06": 0.43}}, {"nucleus": "⁷¹Ga of atom 43", "is": "a metal with a share of the trapped electrons", "neighbours": "O at 1.87, 1.91 and 1.98 Å; nearest metal In at 2.68 Å", "from_the_defect_Å": 1.53, "in_the_perfect_film": "O at 1.83, 1.91, 1.93, 1.93 and 2.22 Å; nearest metal In at 3.05 Å", "moved_from_there_Å": 0.69, "s_electrons_gained_in_r²SCAN": 0.15, "in_the_perfect_film_in_r²SCAN": {"C_Q_MHz": -24.1, "η": 0.83}, "C_Q_MHz": {"r²SCAN": 21.1, "LAK": 22.1, "HSE06": 22.0}, "η": {"r²SCAN": 0.46, "LAK": 0.57, "HSE06": 0.49}}, {"nucleus": "¹¹⁵In of atom 10", "is": "a metal with a share of the trapped electrons", "neighbours": "O at 2.12, 2.18, 2.20 and 2.32 Å; nearest metal Ga at 2.68 Å", "from_the_defect_Å": 2.12, "in_the_perfect_film": "O at 2.11, 2.13, 2.16, 2.16 and 2.21 Å; nearest metal Zn at 3.03 Å", "moved_from_there_Å": 0.1, "s_electrons_gained_in_r²SCAN": 0.09, "in_the_perfect_film_in_r²SCAN": {"C_Q_MHz": 122, "η": 0.91}, "C_Q_MHz": {"r²SCAN": -215, "LAK": -229, "HSE06": -233}, "η": {"r²SCAN": 0.71, "LAK": 0.68, "HSE06": 0.69}}], "other_atoms_within_4_Å": {"columns": "the atom (and its neighbours), its distance from the defect in Å, C_Q in MHz in the perfect film in r²SCAN, the same here in r²SCAN, LAK and HSE06, and η here in r²SCAN", "rows": ["O 94 (In3Ga) 2.40 1.31 -2.26 -2.13 -2.33 0.47", "In 21 (5 O) 2.56 151 -327 -323 -343 0.91", "O 163 (In2GaZn) 2.77 -2.78 -3.90 -3.66 -3.99 0.39", "O 156 (GaZn2) 2.79 -3.85 -3.05 -2.90 -3.23 0.54", "Zn 63 (5 O) 2.94 -27.3 30.5 31.2 30.8 0.47", "O 112 (InGaZn) 2.96 4.30 4.23 3.87 4.39 0.30", "O 159 (In3Zn) 2.97 -2.60 -3.70 -3.46 -3.93 0.65", "O 105 (In3Zn) 3.01 2.84 2.87 2.60 3.07 0.91", "Zn 60 (4 O) 3.05 32.1 30.5 31.1 31.0 0.62", "O 165 (InGa2Zn) 3.28 -1.22 1.64 1.46 1.76 0.78", "O 121 (GaZn2) 3.32 5.30 5.02 4.60 5.21 0.43", "O 160 (In3Zn) 3.46 3.29 2.32 2.18 2.35 0.86", "O 138 (In2Ga) 3.55 3.27 4.35 3.96 4.61 0.76", "Zn 69 (5 O) 3.73 8.6 10.7 10.9 10.9 0.24", "O 129 (In2Zn2) 3.79 2.53 2.68 2.54 2.79 0.43", "In 17 (5 O) 3.85 212 189 187 201 0.70"]}, "run_times": ["r²SCAN ground state, with core levels and field gradients, in VASP, 2 runs (173 to 174 atoms): 548 to 839 s each on 16 vCPUs (AMD EPYC).", "LAK ground state, with core levels and field gradients, in VASP (173 atoms): 922 s on 16 vCPUs (AMD EPYC).", "HSE06 ground state, with core levels and field gradients, in VASP (173 atoms): 3,393 s on 16 vCPUs (AMD EPYC)."]}